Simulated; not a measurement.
{"formula": "VPd5P", "space_group": "P4/mmm", "property": "optical response and colour of a metal", "method": {"name": "r²SCAN", "program": "dft", "known_error": "In our tests on 21 metals, its reflectance near 633 nm missed the measured one by 4 percentage points in the median, but by 19 to 28 in copper, TiN and AuAl₂, and in an earlier test by 38 in VN."}, "notes": ["The spectrum is that of independent particles, without local fields or spin–orbit coupling. The free electrons' damping isn't calculated, but taken as 0.1 eV. The transitions between bands are smeared by 0.1 eV, and their lifetimes, which would smooth peaks and dips, are left out.", "A reflectance is a flat surface's at normal incidence, and the colour is that of its mirror reflection in daylight. They and ε are means over polarisations. The film is free-standing and has that mean ε, and the sunlight is AM1.5G. The sphere is far smaller than the wavelength, and a value for a range is a mean over photon energy.", "These are the figures of the magnetic order that is given, and can change much with that order. The plasma energy and colour can be far off if the moments are false.", "The lowest plasmon is taken as the first energy at which ε₁ rises through zero with an ε₂ under 2, or under 5 if that zero is sharp.", "The remaining notes are on the crystal's structure and ground state.", "r²SCAN can give a metal moments that are too large, or that the real one lacks, and can choose the wrong order."], "structure": {"cell": {"a": 3.898, "c": 6.835}, "sites": [["V", "1a", 0, 0, 0], ["Pd", "1c", 0.5, 0.5, 0], ["Pd", "4i", 0, 0.5, 0.2909], ["P", "1d", 0.5, 0.5, 0.5]], "relaxed_in": "r²SCAN", "starting_structure": "a calculated one from the Alexandria database"}, "values": {"unscreened_plasma_energy_of_free_electrons_eV": 3.29, "least_unscreened_plasma_energy_over_polarisations_eV": 3.19, "polarisation_of_plasmon_and_onset": "none, as they are those of the mean ε", "lowest_plasmon_eV": null, "interband_onset_eV": null, "reflectance_percent": {"450 nm": 58, "550 nm": 62, "633 nm": 59, "650 nm": 59}, "permittivity_at_633_nm": {"ε1": 3.4, "ε2": 32}, "interband_ε2": {"0.5 eV": 41, "0.75 eV": 30, "1 eV": 26, "1.25 eV": 30, "1.5 eV": 34, "2 eV": 32, "3 eV": 16, "5 eV": 6.9}, "colour_CIELAB": {"L*": 82, "a*": -2, "b*": 3, "C*": 4}, "sunlight_absorbed_by_an_opaque_piece_percent": 42, "daylight_through_a_10_nm_film_percent": 15, "width_of_hyperbolic_range_eV": 0.0, "absorption_of_a_small_sphere_in_water_um2_per_um3": {"400 to 700 nm": 12, "700 to 1350 nm": 3.5}, "mean_interband_ε2_from_800_to_2500_nm": 30}, "ground_state": {"method": "r²SCAN", "program": "dft", "energy_above_hull_meV_per_atom": 0, "magnetic_order": "ferromagnetic"}, "notes_on_the_results": {"notes": ["The free electrons' plasma energy is 3.29 eV (3.3 across c and 3.2 along c). The mean ε₁ first rises through zero at 0.65 eV, but with an ε₂ of 35 that is too damped to count as a plasmon. The mean ε has no plasmon up to 24 eV.", "Up to 8 eV, the mean ε₂ of the transitions between bands has a local peak of 37 at 1.6 eV. It is already over 1 at 0.3 eV, the lowest energy that is looked at, so no onset is given.", "At 633 nm, depending on the polarisation, it reflects 62% across c and 53% along c, a contrast of 9 points.", "The absorption of a small sphere of it in water has no strong, clear peak between 0.5 and 5 eV, but rises to 78 μm² per μm³ by 5 eV. The sphere's plasmon needs ε₁ near −3.5 and a small ε₂.", "From 1.99 eV to 2.65 eV, ε₁ is negative for one polarisation and positive for another, and that is the widest of several such stretches. But to count as hyperbolic it has to be larger in size than ε₂ in both, and no such range is 0.05 eV wide. Within that stretch it comes nearest at 2.21 eV, where ε is −9.2 + 28i across c and 8.7 + 27i along c."]}, "run_times": {"this_property": ["r²SCAN single point with independent-particle optics (7 atoms, 980 k-points, 245-point k-mesh for the optics, 119 bands, k·p interpolation between the k-points, spin-polarised): 1.8 min on 4 vCPUs (AMD EPYC)."]}}